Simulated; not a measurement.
{"formula": "Ba2MgF6", "space_group": "I4/mmm", "property": "Seebeck coefficient against doping and temperature", "of": {"carriers": "holes"}, "method": {"name": "Boltzmann equation at a constant relaxation time, on HSE06's bands with spin–orbit coupling", "program": "The DFT code and BoltzTraP2 26.3.1", "known_error": "In our only tests with gaps over 1 eV in r²SCAN, on three oxides and TiCoSb, whose gaps reach 2.2 eV, it fell short of all 14 measured coefficients, typically by a third. Our tests had bands that were fitted to HSE06's levels at fewer k-points. Our checks add no k-points between the lines that a note describes, so a value can occasionally be off by several times what they show, above all where many bands cross near an edge, as in a supercell."}, "notes": ["Each mass is that of one parabolic band with as many holes and the same conductivity or Seebeck coefficient.", "While one sign of carrier conducts, the coefficient depends on how the relaxation time changes with energy, and not on its length. The second set of values has scattering in proportion to the density of states, which in doped crystals missed measurements by more, nearly always falling short, and sometimes had the wrong sign.", "Doping only moves the Fermi level in the static crystal's bands, which is crude at 10²¹ per cm³. Phonon drag and polarons are left out, and whether the crystal can be so doped or so heated isn't calculated.", "The remaining notes are on the crystal's structure and ground state.", "The gap of a halide in r²SCAN is typically 25 to 35% too narrow, by our tests."], "caution": "Some of these results are doubtful; see the notes after them.", "structure": {"cell": {"a": 4.034, "c": 16.385}, "sites": [["Ba", "4e", 0, 0, 0.3495], ["Mg", "2a", 0, 0, 0], ["F", "4c", 0, 0.5, 0], ["F", "4d", 0, 0.5, 0.25], ["F", "4e", 0, 0, 0.1174]], "relaxed_in": "r²SCAN", "starting_structure": "a calculated one, made by putting other elements into a structure from the Materials Project or the Crystallography Open Database and relaxing it with the learned potential PET-OMat"}, "values": {"net_doping_per_cm3": [1e+18, 1e+19, 1e+20, 1e+21], "seebeck_coefficient_microvolt_per_K": {"300 K": [803, 605, 408, 217], "600 K": [859, 661, 462, 263], "900 K": [879, 681, 482, 282]}, "seebeck_coefficient_with_scattering_by_density_of_states_microvolt_per_K": {"300 K": [720, 522, 331, 180], "600 K": [836, 638, 440, 248], "900 K": [867, 669, 470, 272]}, "seebeck_coefficient_by_axis_microvolt_per_K": {"a": {"300 K": [805, 606, 409, 217], "600 K": [859, 660, 462, 262], "900 K": [878, 680, 481, 281]}, "c": {"300 K": [724, 526, 334, 187], "600 K": [888, 690, 492, 305], "900 K": [957, 758, 560, 365]}}, "conductivity_over_relaxation_time_1e18_per_ohm_m_s": {"300 K": [0.0052, 0.052, 0.51, 5.1], "600 K": [0.0049, 0.049, 0.49, 4.9], "900 K": [0.0044, 0.044, 0.44, 4.3]}, "conductivity_over_relaxation_time_by_axis_1e18_per_ohm_m_s": {"a": {"300 K": [0.0076, 0.076, 0.76, 7.6], "600 K": [0.0073, 0.073, 0.73, 7.2], "900 K": [0.0065, 0.065, 0.65, 6.4]}, "c": {"300 K": [0.00025, 0.0025, 0.023, 0.17], "600 K": [0.00019, 0.0019, 0.019, 0.19], "900 K": [0.00023, 0.0023, 0.023, 0.23]}}, "fermi_level_below_the_valence_band_top_eV": {"300 K": [-0.16, -0.1, -0.04, 0.02], "600 K": [-0.39, -0.27, -0.15, -0.03], "900 K": [-0.63, -0.46, -0.28, -0.09]}, "conductivity_mass_in_electron_masses": {"300 K": [5.5, 5.5, 5.5, 5.5], "600 K": [5.7, 5.7, 5.7, 5.8], "900 K": [6.4, 6.4, 6.4, 6.5]}, "seebeck_mass_in_electron_masses": {"300 K": [11, 11, 11, 11], "600 K": [8.5, 8.5, 8.4, 8.1], "900 K": [6.6, 6.6, 6.6, 6.4]}, "highest_power_factor_over_relaxation_time_1e10_W_per_m_K2_s": {"300 K": 24, "600 K": 34, "900 K": 35}, "doping_at_that_power_factor_per_cm3": {"300 K": 1e+21, "600 K": 1e+21, "900 K": 1e+21}, "seebeck_coefficient_at_that_power_factor_microvolt_per_K": {"300 K": 217, "600 K": 263, "900 K": 282}, "gap_of_these_bands_eV": 8.95}, "ground_state": {"method": "r²SCAN", "program": "dft", "energy_above_hull_meV_per_atom": 7, "magnetic_order": "none"}, "notes_on_the_results": {"notes": ["The holes are so heavy that they may hop rather than move in bands, which the calculation assumes.", "HSE06's levels were calculated at every k-point. A rough fit to them, from r²SCAN's bands, served only to choose the first of those k-points.", "The bands have a gap of 8.95 eV, against a gap of 7.60 eV in r²SCAN with spin–orbit coupling.", "Within 0.3 eV of their top, the valence bands have maxima at Γ (one valley), at Γ (one valley, 0.09 eV lower) and at the zone-boundary point k = (0.5, 0.5, 0.5) (one valley, 0.18 eV lower). Here k is in the reciprocal axes of the conventional cell. Valleys with a barrier of under 15 meV between them count as one. Where two bands cross, the interpolation can make the crossing look like a valley.", "The sums count the calculated bands' states within 1.2 eV of the band edges, with BoltzTraP2's limit on the Fermi function's argument (fd._FD_XMAX) set to 60. For the second set, our script finds the mean squared velocity at each energy in bins of 0.005 meV, on up to eight randomly shifted k-meshes.", "BoltzTraP2 interpolated the bands from 317 k-points that symmetry leaves distinct, and misses further points near the edges by about 1 meV. The crystal's lattice planes lie up to 8.2 Å apart, so each k-point near a band edge was put on a line of 16 across the zone, at right angles to those planes. As a check, the sums were repeated with lines of half as many, and with a Fourier series that is smoother from one line to the next, each time with other random shifts. That changes the given tables of Seebeck coefficients and conductivities by 1% or less, with a coefficient's size taken as at least 86 μV/K and at most 500.", "The values without an axis are for grains of all orientations side by side. It can conduct under 5% as well along c as it does at best, so the coefficient there is of little use.", "The highest power factor is sought among the dopings of 10¹⁷ to 10²¹ per cm³ that give the coefficient the carriers' own sign, and leave the Fermi level within 0.5 eV of the gap. At 300, 600 and 900 K it is still rising at one of those limits."]}, "run_times": {"this_property": ["r²SCAN+SOC single point with band energies, 2 runs (9 atoms, 64 k-points): 11 s (bands at 48 k-points) and 18 s (bands at 127 k-points) on 16 vCPUs (AMD EPYC).", "r²SCAN+SOC single point with band energies, 3 runs (9 atoms, 64 k-points): from 10 s (bands at 7 k-points) to 13 s (bands at 12 k-points) on 4 vCPUs (AMD EPYC), summing to 34 s.", "Gaussian-process model of a hybrid's correction to the bands, 4 runs: 2 s each on 4 vCPUs (Intel Xeon), summing to 8 s.", "HSE06+SOC single point with band energies, 3 runs (9 atoms, 75 k-points, light settings): from 45 s (bands at 12 k-points) to 49 s (bands at 18 k-points) on 16 vCPUs (AMD EPYC), summing to 2.3 min.", "HSE06+SOC single point with band energies, 4 runs (9 atoms, 75 k-points, light settings): from 3.1 min (bands at 96 k-points) to 14 min (bands at 84 k-points) on 16 vCPUs (Intel Xeon), summing to 27 min.", "BoltzTraP2, band interpolation and Boltzmann transport, 3 runs (9 atoms, 15 bands): from 46 s (317 irreducible k-points) to 52 s (177 irreducible k-points) on 4 vCPUs (AMD EPYC), summing to 2.5 min.", "BoltzTraP2, band interpolation and search for valleys (9 atoms, 15 bands, 118 irreducible k-points): 6 s on 4 vCPUs (AMD EPYC).", "Together these used 8.1 vCPU-hours."]}}